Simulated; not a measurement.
{"subject": "A step of wet etching: the In–P bond of In(OH)₂(H₂O)–PH₂, attacked in water by H₃O⁺ (hydrolysis), with 3 further water molecules", "context": "The cluster is a free molecule that stands for one site of InP, with no lattice to hold it. A metal starts with at most four neighbours here, fewer than it has in many solids, and so may react far more easily than its film. Its levels include its uptake of water, which is taken to be fast, so they aren't like for like with a nonmetal's. It can take up only the case's own few waters, which it shares with any second metal, so it may still have too few. The etchant is met in acid baths. Clusters and etchants are crossed systematically, so this needn't be a workable etch, and one step's rate isn't a film's etch rate.", "cluster_smiles": "[OH][In:1]([OH])(<-[OH2])[PH2:2]", "etchant_smiles": "[OH3+:3]", "numbered_atoms": "1 is the centre, 2 leaves it, and 3 or an atom like it attacks. Protons on N, O, S and halogens are free to move, so the names are of the starting forms.", "total_charge": 1, "method": {"search": "A learned potential (OrbMol-v2), with a correction for the solvent that we fitted to DFT, searched at random for the complexes, intermediates and saddles, with protons passing directly or by way of the other molecules. It kept only paths on which the named etchant breaks the named bond, though a water may bind the centre too, and which leave the cluster's other bonds whole. So an attack by another of the molecules, on another bond or on a capping group may be faster. Most of that search ran on a quicker network that we taught to copy the potential, which then refined the lowest. A second search tried more of the waters on each metal, and other ways of sharing them and their protons, at the minima and saddles of the likelier paths, and a third did so again at those that then seemed to decide the barrier. DFT converged those that seemed clearly lower, and ωB97M-V chose among them. B3LYP-D4 binds each of a metal's ligands about 10 kJ/mol more weakly than ωB97M-V. That, and its liking for H₃O⁺, were then allowed for in choosing those forms, the paths and the side wells. All structures are closed shells, so no path by way of radicals, or of the solid's own electrons and holes, was searched.", "structures_and_vibrations": "B3LYP-D4 in PySCF, in a C-PCM continuum of water with SMD's radii (but at least 2 Å for metals), then converged the lowest candidates, followed each saddle downhill to both its ends by relaxations in short steps, and gave the vibrations, by differences of its forces. Its basis is def2-SVP on H to F, and def2-TZVP on heavier atoms without the main groups' f functions, with diffuse functions on N, chalcogens and halogens. Every structure, vibration and energy here is from DFT or beyond. ", "energies": "Final energies are single points by PySCF, in the def2-TZVPD basis with density fitting, in SMD's continuum of water at 25 °C, with SMD18's radii for Br and I and at least 2 Å for each metal. Elements past Kr have def2's scalar-relativistic core potentials, and there is no other relativity, no spin–orbit coupling and no counterpoise correction. The second continuum is C-PCM, with 1.2 times the van der Waals radii (1.32 Å for H, and at least 2.4 Å for metals) and no surface tensions. The values in a vacuum are on the same structures. There most ions with two or more negative charges don't bind their last electrons, which only the basis holds in. CCSD(T) is a composite estimate of its basis limit in a vacuum, with ωB97M-V's solvation energy added: Hartree–Fock in quadruple zeta, MP2's correlation extrapolated from triple and quadruple zeta (both by PySCF), and Psi4's DLPNO-CCSD(T) less its local MP2 in triple zeta, with its normal cut-offs, but for a tight one on pairs and looser ones on triples. The bases are jun-cc-pV(n+d)Z for H, B to F and Al to Cl, cc-pwCVnZ for the d block, and aug-cc-pwCVnZ less its highest diffuse shell for the heavier p block, with core potentials from Cu on. The d block's outer cores and the heavier p block's d shells are correlated, and other cores are frozen. On 14 small reactions of ours, the local approximation was 0.014 eV (0.6% of their mean size) from canonical CCSD(T) on average, and at most 0.04 eV (3%), and bound every complex a little too weakly.", "charges_and_bond_orders": "Charges, Wiberg's bond orders (both in intrinsic atomic orbitals) and frontier levels are ωB97M-V's in SMD. Atoms are numbered by their lines in that point's own structure, and angles are in degrees.", "free_energies": "A free energy adds to each method's energy the zero-point and thermal terms of a rigid rotor and harmonic oscillator, with Grimme's free-rotor entropy for soft modes, at 1 mol/L. Each state is the lowest arrangement that was found for it, with no symmetry number or entropy of conformers, so values are for one bond. Changes of conformer and of hydrogen bonds, the moves of protons away from an intermediate's centre or within the reactants' and products' complexes, and a metal's uptake of water are all taken to be fast.", "barriers_and_rates": "The barrier is the largest rise in free energy along the path, from the separate reactants, their complex, or any intermediate that is reached before that rise's top. B3LYP-D4, with estimated thermal terms, judges which minima off the path are so reached. But where such a minimum seemed deep enough to raise the barrier, and its way in lay within about 30 kJ/mol of that top, ωB97M-V at 25 °C settles it for all methods. Every method's barrier is along the path that is lowest by ωB97M-V, which needn't be its own lowest. Rates are Eyring's, with no tunnelling or recrossing. The continuum is that of pure water at 25 °C at every temperature, which is a rough stand-in for a hot or concentrated bath, and its own entropy is counted in the energy. Bringing molecules together costs a gas's entropy here, so a barrier from the separate reactants probably grows too fast with temperature, by roughly 15 kJ/mol in 100 K, and these rates give no reliable activation energy."}, "known_errors": "These calculations missed their check against measurements, in every method. On 31 measured rates of molecules in water, ωB97M-V's barriers are 13 kJ/mol (17%) off on average, which is over a hundredfold in rate. It orders 49 of 53 clearly different pairs of molecules' rates rightly, but its differences are about as far off as the measured ones are large. Against 19 etch rates of Si, Ge and their compounds, each taken as one site's barrier, it's 27 kJ/mol (30%) off, and orders only 16 of 21 clear pairs rightly, so it doesn't predict selectivities. Its 22 activation energies are 30 kJ/mol (51%) too low on average. No molecule tested an oxidation, fluoride's attack on Si, or any bond of Si or Ge but Si–O, and nothing tested HfO₂, ZrO₂, a low-k film or any III–V compound but AlN. For metals, ωB97M-V's barriers are 15 kJ/mol (29%) too low on average for eight exchanges on dissolved Al and Ga. Against nine etch rates of metals' oxides they are 44 (54%) too low, and order only 8 of 14 clear pairs rightly. Water's own path also runs in such a bath, so a barrier above water's doesn't mean that this etchant slows the step. In our own tests, three new searches in place of the one, with an earlier and less thorough way of following them up, moved 102 barriers by 4 kJ/mol (6%) on average, 13 of them by over 10, and by at most 26. Converging and vibrating the structures again in a triple-zeta basis on every atom moved 21 smaller cases' barriers by 1.2 kJ/mol (1.4%) on average, and by at most 4. The forces leave out the grid's response. Adding it, on a finer grid, moved 34 structures' free energies by 0.3 kJ/mol on average (0.4% of a typical barrier), and by at most 3.", "separate_reactants": {"about": "The zero of every level is the cluster alone at 1 mol/L, and the etchant together with its waters at 1 mol/L, each in the continuum. Its metal has taken up no more water there, so the other levels include any that it then binds.", "cluster": {"centre": "In2", "centre's_charge": 1.38, "centre's_neighbours": [{"atoms": "In2–P5", "group": "PH₂, which leaves", "length_ang": 2.504, "bond_order": 0.9, "charge": -0.27}, {"atoms": "In2–O1", "group": "OH", "length_ang": 2.073, "bond_order": 0.56, "charge": -1.01, "hydrogen_bonds_accepted": 0, "angle_from_the_leaving_atom": 126}, {"atoms": "In2–O3", "group": "OH", "length_ang": 2.071, "bond_order": 0.56, "charge": -1.01, "hydrogen_bonds_accepted": 0, "angle_from_the_leaving_atom": 129}, {"atoms": "In2–O4", "group": "OH₂", "length_ang": 2.327, "bond_order": 0.24, "charge": -0.73, "hydrogen_bonds_accepted": 0, "angle_from_the_leaving_atom": 102}], "highest_filled_eV": -9.118, "lowest_empty_eV": 0.24}, "etchant_with_its_waters": {"molecules": "H₃O⁺ + 3 H₂O", "highest_filled_eV": -12.24, "imaginary_modes_counted_as_real_per_cm": ["30i"]}}, "mechanism": "hydrolysis, in which the metal's uptake of water isn't counted as a step of its own", "lowest_path_found": [{"point": "the reactants' complex", "molecules": "InH₉PO₄⁺ + 3 H₂O", "free_energy_at_25_C_kJ_per_mol": {"ωB97M-V": -38.7, "PBE0-D3(BJ)": -35.7, "r²SCAN-D4": -42.1, "LC-ωPBE-D3(BJ)": -29.5, "CCSD(T)": -32.2, "ωB97M-V in C-PCM": -50.9}, "energy_without_thermal_terms_by_ωB97M-V_kJ_per_mol": -125.3, "centre": "In2", "centre's_charge": 1.36, "centre's_neighbours": [{"atoms": "In2–P5", "group": "PH₂, which leaves", "length_ang": 2.495, "bond_order": 0.95, "charge": -0.23}, {"atoms": "In2–O1", "group": "OH", "length_ang": 2.08, "bond_order": 0.52, "charge": -0.93, "hydrogen_bonds_accepted": 1, "angle_from_the_leaving_atom": 141}, {"atoms": "In2–O3", "group": "OH₂", "length_ang": 2.257, "bond_order": 0.31, "charge": -0.74, "hydrogen_bonds_accepted": 0, "angle_from_the_leaving_atom": 115}, {"atoms": "In2–O4", "group": "OH₂", "length_ang": 2.37, "bond_order": 0.24, "charge": -0.74, "hydrogen_bonds_accepted": 0, "angle_from_the_leaving_atom": 99}, {"atoms": "In2–O9", "group": "OH₂", "length_ang": 2.352, "bond_order": 0.24, "charge": -0.74, "hydrogen_bonds_accepted": 0, "angle_from_the_leaving_atom": 99}]}, {"point": "saddle 1", "what": "Between the two ends of its descents, H16 moves from O1 to O6, H19 moves from O6 to O7 and H20 moves from O7 to P5.", "unstable_mode_per_cm": "1142i", "that_mode_mostly_changes": ["O7–H20", "P5–H20"], "free_energy_at_25_C_kJ_per_mol": {"ωB97M-V": 52.2, "PBE0-D3(BJ)": 40.8, "r²SCAN-D4": 32.6, "LC-ωPBE-D3(BJ)": 39.6, "CCSD(T)": 58.4, "ωB97M-V in C-PCM": 38.5}, "energy_without_thermal_terms_by_ωB97M-V_kJ_per_mol": -10.2, "centre": "In2", "centre's_charge": 1.44, "centre's_neighbours": [{"atoms": "In2–P5", "group": "PH₃, which leaves", "length_ang": 2.523, "bond_order": 0.74, "charge": -0.04}, {"atoms": "In2–O1", "group": "OH", "length_ang": 2.084, "bond_order": 0.51, "charge": -0.94, "hydrogen_bonds_accepted": 1, "angle_from_the_leaving_atom": 116}, {"atoms": "In2–O3", "group": "OH", "length_ang": 2.078, "bond_order": 0.54, "charge": -0.94, "hydrogen_bonds_accepted": 1, "angle_from_the_leaving_atom": 128}, {"atoms": "In2–O4", "group": "OH₂", "length_ang": 2.327, "bond_order": 0.26, "charge": -0.74, "hydrogen_bonds_accepted": 0, "angle_from_the_leaving_atom": 97}, {"atoms": "In2–O8", "group": "OH₂", "length_ang": 2.386, "bond_order": 0.22, "charge": -0.72, "hydrogen_bonds_accepted": 0, "angle_from_the_leaving_atom": 89}], "other_changing_bonds": [{"atoms": "P5–H20", "length_ang": 1.653, "bond_order": 0.58}, {"atoms": "O7–H19", "length_ang": 1.021, "bond_order": 0.67}, {"atoms": "O7–H20", "length_ang": 1.292, "bond_order": 0.34}]}, {"point": "intermediate 1", "what": "an intermediate with the bond whole, and no new group other than water on the metal", "molecules": "InH₁₁PO₅⁺ + 2 H₂O", "free_energy_at_25_C_kJ_per_mol": {"ωB97M-V": -10.1, "PBE0-D3(BJ)": -0.6, "r²SCAN-D4": -17.0, "LC-ωPBE-D3(BJ)": -15.7, "CCSD(T)": -6.6, "ωB97M-V in C-PCM": -28.4}, "energy_without_thermal_terms_by_ωB97M-V_kJ_per_mol": -77.4, "centre": "In2", "centre's_charge": 1.49, "centre's_neighbours": [{"atoms": "In2–P5", "group": "PH₃, which leaves", "length_ang": 2.701, "bond_order": 0.48, "charge": 0.21}, {"atoms": "In2–O1", "group": "OH₂", "length_ang": 2.323, "bond_order": 0.24, "charge": -0.72, "hydrogen_bonds_accepted": 0, "angle_from_the_leaving_atom": 179}, {"atoms": "In2–O4", "group": "OH", "length_ang": 2.094, "bond_order": 0.51, "charge": -0.94, "hydrogen_bonds_accepted": 1, "angle_from_the_leaving_atom": 97}, {"atoms": "In2–O6", "group": "OH₂", "length_ang": 2.298, "bond_order": 0.27, "charge": -0.74, "hydrogen_bonds_accepted": 0, "angle_from_the_leaving_atom": 90}, {"atoms": "In2–O8", "group": "OH₂", "length_ang": 2.295, "bond_order": 0.27, "charge": -0.74, "hydrogen_bonds_accepted": 0, "angle_from_the_leaving_atom": 95}, {"atoms": "In2–O9", "group": "OH", "length_ang": 2.094, "bond_order": 0.51, "charge": -0.94, "hydrogen_bonds_accepted": 1, "angle_from_the_leaving_atom": 92}], "imaginary_modes_counted_as_real_per_cm": ["12i"]}, {"point": "saddle 2", "what": "Between the two ends of its descents, In2–P5 breaks.", "unstable_mode_per_cm": "53i", "that_mode_mostly_changes": ["In2–P5"], "free_energy_at_25_C_kJ_per_mol": {"ωB97M-V": 6.0, "PBE0-D3(BJ)": 22.4, "r²SCAN-D4": 8.2, "LC-ωPBE-D3(BJ)": 9.2, "CCSD(T)": 8.6, "ωB97M-V in C-PCM": 0.7}, "energy_without_thermal_terms_by_ωB97M-V_kJ_per_mol": -59.3, "centre": "In2", "centre's_charge": 1.6, "centre's_neighbours": [{"atoms": "In2–P5", "group": "PH₃, which leaves", "length_ang": 3.627, "bond_order": 0.12, "charge": 0.07}, {"atoms": "In2–O1", "group": "OH", "length_ang": 2.049, "bond_order": 0.56, "charge": -0.93, "hydrogen_bonds_accepted": 1, "angle_from_the_leaving_atom": 70}, {"atoms": "In2–O3", "group": "OH", "length_ang": 2.032, "bond_order": 0.63, "charge": -0.97, "hydrogen_bonds_accepted": 0, "angle_from_the_leaving_atom": 78}, {"atoms": "In2–O4", "group": "OH₂", "length_ang": 2.265, "bond_order": 0.29, "charge": -0.73, "hydrogen_bonds_accepted": 0, "angle_from_the_leaving_atom": 73}, {"atoms": "In2–O7", "group": "OH₂", "length_ang": 2.226, "bond_order": 0.31, "charge": -0.73, "hydrogen_bonds_accepted": 0, "angle_from_the_leaving_atom": 154}, {"atoms": "In2–O9", "group": "OH₂", "length_ang": 2.313, "bond_order": 0.26, "charge": -0.71, "hydrogen_bonds_accepted": 0, "angle_from_the_leaving_atom": 119}]}, {"point": "the products' complex", "molecules": "InH₁₀O₆⁺ + H₃P + H₂O", "free_energy_at_25_C_kJ_per_mol": {"ωB97M-V": -15.3, "PBE0-D3(BJ)": 4.7, "r²SCAN-D4": -14.7, "LC-ωPBE-D3(BJ)": -13.0, "CCSD(T)": -13.2, "ωB97M-V in C-PCM": -23.8}, "energy_without_thermal_terms_by_ωB97M-V_kJ_per_mol": -75.3, "centre": "In2", "centre's_charge": 1.61, "centre's_neighbours": [{"atoms": "In2–P5", "group": "PH₃, which leaves", "length_ang": 4.46, "bond_order": 0, "charge": 0.07}, {"atoms": "In2–O1", "group": "OH", "length_ang": 2.076, "bond_order": 0.52, "charge": -0.94, "hydrogen_bonds_accepted": 1}, {"atoms": "In2–O3", "group": "OH", "length_ang": 2.055, "bond_order": 0.59, "charge": -1.0, "hydrogen_bonds_accepted": 0}, {"atoms": "In2–O4", "group": "OH₂", "length_ang": 2.311, "bond_order": 0.25, "charge": -0.72, "hydrogen_bonds_accepted": 0}, {"atoms": "In2–O7", "group": "OH₂", "length_ang": 2.282, "bond_order": 0.27, "charge": -0.74, "hydrogen_bonds_accepted": 0}, {"atoms": "In2–O8", "group": "OH₂", "length_ang": 2.317, "bond_order": 0.25, "charge": -0.72, "hydrogen_bonds_accepted": 0}, {"atoms": "In2–O9", "group": "OH₂", "length_ang": 2.288, "bond_order": 0.26, "charge": -0.72, "hydrogen_bonds_accepted": 0}]}], "barrier": {"at_25_C_kJ_per_mol": {"ωB97M-V": 90.9, "PBE0-D3(BJ)": 76.5, "r²SCAN-D4": 74.7, "LC-ωPBE-D3(BJ)": 69.1, "CCSD(T)": 90.6, "ωB97M-V in C-PCM": 89.5}, "range_over_the_methods_kJ_per_mol": 21.8, "that_range_as_percent_of_ωB97M-V's_barrier": 24, "by_ωB97M-V_it_runs": "from the reactants' complex to saddle 1", "its_parts_by_ωB97M-V_kJ_per_mol": {"energy_in_a_vacuum": 162.6, "the_continuum": -47.5, "zero_point_energy": -21.5, "thermal_enthalpy": 0.8, "minus_T_times_entropy": -3.6}, "the_same_rise_by_the_structures'_B3LYP-D4_kJ_per_mol": 83.6}, "rates": [{"celsius": 25, "barrier_by_ωB97M-V_kJ_per_mol": 90.9, "log10_of_the_rate_per_second_with_1_mol_per_L_of_etchant": {"ωB97M-V": -3.1, "PBE0-D3(BJ)": -0.6, "r²SCAN-D4": -0.3, "LC-ωPBE-D3(BJ)": 0.7, "CCSD(T)": -3.1, "ωB97M-V in C-PCM": -2.9}}, {"celsius": 80, "barrier_by_ωB97M-V_kJ_per_mol": 90.5, "log10_of_the_rate_per_second_with_1_mol_per_L_of_etchant": {"ωB97M-V": -0.5, "PBE0-D3(BJ)": 1.6, "r²SCAN-D4": 1.9, "LC-ωPBE-D3(BJ)": 2.7, "CCSD(T)": -0.5, "ωB97M-V in C-PCM": -0.3}}, {"celsius": 160, "barrier_by_ωB97M-V_kJ_per_mol": 90.1, "log10_of_the_rate_per_second_with_1_mol_per_L_of_etchant": {"ωB97M-V": 2.1, "PBE0-D3(BJ)": 3.8, "r²SCAN-D4": 4.0, "LC-ωPBE-D3(BJ)": 4.7, "CCSD(T)": 2.1, "ωB97M-V in C-PCM": 2.3}}], "net_reaction": {"about": "That bond's reaction with the neutral reagent, between separate molecules in the continuum with no explicit water, each at 1 mol/L but for water, which is pure. Against eight measured equilibria, ωB97M-V's net reactions are 28 kJ/mol (109%) too favourable for the four in which HF replaces a borate's OH, and 6 (47%) off on average for the rest.", "smiles": "O + [OH][In]([OH])(<-[OH2])[PH2] >> P + [OH][In]([OH])([OH])<-[OH2]", "free_energy_at_25_C_kJ_per_mol": {"ωB97M-V": 22.1, "PBE0-D3(BJ)": 33.1, "r²SCAN-D4": 24.9, "LC-ωPBE-D3(BJ)": 20.2, "CCSD(T)": 21.9, "ωB97M-V in C-PCM": 24.3}, "energy_without_thermal_terms_by_ωB97M-V_kJ_per_mol": 41.6}, "starts_in_the_search": 10557, "series": ["In(OH)₂(H₂O) bound to an element of group V, in which what changes is the group that leaves", "M(OH)₂(H₂O)–PH₂, in which what changes is the element M", "In(OH)₂(H₂O)–PH₂ with each etchant"], "structures_ang": {"the separate cluster": ["O -0.096 2.036 -0.997", "In -0.152 0.070 -0.342", "O -2.199 -0.235 -0.430", "O -0.206 0.541 1.936", "P 1.709 -1.598 -0.503", "H 0.818 2.290 -1.194", "H -2.398 -1.174 -0.298", "H -0.864 1.218 2.169", "H 0.638 0.872 2.288", "H 0.824 -2.685 -0.745", "H 1.926 -1.335 -1.884"], "the reactants' complex": ["O -0.314 1.680 0.620", "In -1.392 0.226 -0.404", "O 0.096 -1.450 -0.668", "O -1.679 -0.807 1.710", "P -3.656 -0.187 -1.367", "O 0.944 -1.540 1.916", "O 2.148 0.058 -1.643", "O 2.114 0.744 0.988", "O -0.289 1.002 -2.331", "H -0.728 1.842 1.482", "H 0.437 -1.712 0.224", "H -2.259 -1.585 1.677", "H -0.793 -1.143 1.991", "H -3.731 1.113 -1.940", "H -4.316 0.193 -0.165", "H 1.519 -0.751 1.756", "H 1.464 -2.174 2.433", "H 0.896 -1.115 -1.143", "H 2.360 0.362 -0.725", "H 2.989 -0.102 -2.097", "H 2.681 1.378 1.451", "H 1.208 1.181 0.894", "H 0.680 0.825 -2.229", "H -0.379 1.964 -2.428"], "saddle 1": ["O -0.818 -1.264 -1.102", "In -0.283 -0.170 0.589", "O -1.080 -0.826 2.393", "O -2.132 1.219 0.330", "P 1.475 1.605 0.239", "O 0.875 -0.768 -3.065", "O 2.458 1.213 -2.498", "O 1.453 -1.803 0.699", "O -3.548 0.121 2.316", "H -1.713 -1.022 -1.384", "H -0.887 -1.767 2.523", "H -1.920 2.156 0.470", "H -2.784 0.972 1.045", "H 2.424 1.471 1.271", "H 0.906 2.858 0.535", "H 0.225 -0.967 -2.318", "H 3.380 0.904 -2.480", "H 1.331 -1.605 -3.242", "H 1.883 0.404 -2.740", "H 2.112 1.469 -1.280", "H 1.903 -1.828 1.560", "H 1.124 -2.706 0.557", "H -2.667 -0.327 2.482", "H -3.718 0.663 3.101"], "intermediate 1": ["O -1.892 -1.441 -0.358", "In -0.049 -0.073 -0.003", "O 0.198 -1.213 3.509", "O -1.014 0.389 1.797", "P 2.106 1.510 0.384", "O -1.115 1.662 -1.069", "O -0.745 0.735 -3.536", "O 0.865 -1.908 1.029", "O 0.673 -0.730 -1.856", "H -2.134 -1.530 -1.295", "H -0.340 -0.544 2.987", "H -2.695 -1.125 0.090", "H -0.918 1.335 1.987", "H 1.983 2.542 1.334", "H 2.582 2.218 -0.736", "H -2.048 1.751 -0.817", "H -0.449 -1.787 3.947", "H -1.100 1.470 -2.051", "H -0.158 1.256 -4.104", "H 3.279 0.869 0.824", "H 0.731 -1.806 2.015", "H 1.821 -1.995 0.887", "H 0.564 -1.690 -1.935", "H -0.147 0.105 -3.031"], "saddle 2": ["O 0.834 1.119 0.304", "In 0.226 -0.391 -0.941", "O 0.819 -2.093 -1.880", "O -0.747 -1.576 0.725", "P 2.885 -1.544 1.240", "O -1.144 2.153 1.770", "O -1.894 0.062 -1.447", "O -2.773 0.162 1.055", "O 0.765 0.896 -2.786", "H 1.353 1.773 -0.189", "H 1.307 -1.863 -2.687", "H -1.536 -1.079 1.066", "H -0.142 -1.702 1.476", "H 3.149 -0.850 2.449", "H 3.737 -2.642 1.532", "H -0.368 1.804 1.243", "H -3.656 0.145 1.454", "H -0.850 2.150 2.693", "H -2.002 0.875 -1.968", "H -2.415 0.183 -0.603", "H -2.285 0.948 1.430", "H 0.391 1.794 -2.775", "H 3.851 -0.836 0.477", "H 0.494 0.511 -3.637"], "the products' complex": ["O 1.024 1.029 -0.400", "In 0.689 -1.000 -0.120", "O 0.384 -3.026 0.034", "O 1.480 -1.218 -2.281", "P -1.872 2.105 1.801", "O -1.117 1.685 -1.839", "O -1.453 -0.776 -0.875", "O 2.874 -1.254 0.608", "O 0.005 -0.623 2.030", "H 1.045 1.480 0.457", "H 1.237 -3.476 0.133", "H 1.404 -0.406 -2.810", "H 1.030 -1.908 -2.797", "H -1.248 3.252 1.249", "H -2.939 2.053 0.870", "H -0.281 1.606 -1.292", "H 2.968 -1.778 1.422", "H -1.644 2.378 -1.414", "H -1.704 -1.434 -1.544", "H -1.520 0.120 -1.315", "H 3.318 -0.408 0.791", "H -0.512 -1.361 2.396", "H -2.586 2.793 2.813", "H -0.584 0.168 2.083"]}, "run_times": ["search by a learned potential (OrbMol-v2) plus a model of solvation (24 atoms): 560 s on 32 vCPUs (AMD EPYC).", "convergence of saddles, with the descents to their ends, by B3LYP-D4 in C-PCM water, in PySCF, 3 runs (24 atoms): 673 to 861 s each on 8 vCPUs (AMD EPYC, Intel Xeon).", "relaxation of the lowest candidates by B3LYP-D4 in C-PCM water, in PySCF, 6 runs (24 atoms): 107 to 387 s each on 8 vCPUs (AMD EPYC, Intel Xeon).", "search by a learned potential (OrbMol-v2) plus a model of solvation, 5 runs (11 to 24 atoms): 74 to 724 s each on 16 vCPUs (AMD EPYC, Intel Xeon).", "vibrations by B3LYP-D4 in C-PCM water, in PySCF, 6 runs (24 atoms): 548 to 894 s each on 16 vCPUs (AMD EPYC, Intel Xeon).", "def2-TZVPD single points in PySCF, in four functionals in SMD water, and in ωB97M-V also in C-PCM and a vacuum, 14 runs (3 to 24 atoms): 18 to 815 s each on 4 vCPUs (AMD EPYC, Intel Xeon).", "relaxation of the lowest candidates by B3LYP-D4 in C-PCM water, in PySCF, 5 runs (3 to 13 atoms): 14 to 154 s each on 4 vCPUs (AMD EPYC, Intel Xeon).", "vibrations by B3LYP-D4 in C-PCM water, in PySCF, 5 runs (3 to 13 atoms): 7 to 196 s each on 4 vCPUs (AMD EPYC, Intel Xeon).", "search by a learned potential (OrbMol-v2) plus a model of solvation, 3 runs (3 to 10 atoms): 10 to 211 s each on 4 vCPUs (AMD EPYC)."]}